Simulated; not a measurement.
{"formula": "Y5InSn2", "space_group": "I4/mcm", "property": "optical response and colour of a metal", "method": {"name": "r²SCAN", "program": "dft", "known_error": "In our tests on 21 metals, its reflectance near 633 nm missed the measured one by 4 percentage points in the median, but by 19 to 28 in copper, TiN and AuAl₂, and in an earlier test by 38 in VN."}, "notes": ["The spectrum is that of independent particles, without local fields or spin–orbit coupling. The free electrons' damping isn't calculated, but taken as 0.1 eV. The transitions between bands are smeared by 0.1 eV, and their lifetimes, which would smooth peaks and dips, are left out.", "A reflectance is a flat surface's at normal incidence, and the colour is that of its mirror reflection in daylight. They and ε are means over polarisations. The film is free-standing and has that mean ε, and the sunlight is AM1.5G. The sphere is far smaller than the wavelength, and a value for a range is a mean over photon energy. The dip is the lowest clear local minimum from 390 to 750 nm, and its place is only rough.", "The lowest plasmon is taken as the first energy at which ε₁ rises through zero with an ε₂ under 2, or under 5 if that zero is sharp. The strongest peak of energy loss can lie far higher. Over 8 eV ε₁ often grazes zero, so the plasmon can be many eV wide, and another zero could have counted. Its energy hasn't been tested against measurement."], "values": {"unscreened_plasma_energy_of_free_electrons_eV": 1.64, "least_unscreened_plasma_energy_over_polarisations_eV": 1.53, "polarisation_of_plasmon_and_onset": "none, as they are those of the mean ε", "lowest_plasmon_eV": 13.15, "interband_onset_eV": null, "reflectance_percent": {"450 nm": 37, "550 nm": 42, "633 nm": 47, "650 nm": 49}, "permittivity_at_633_nm": {"ε1": -0.36, "ε2": 12}, "dip_in_reflectance": {"wavelength_nm": 390, "reflectance_percent": 36}, "interband_ε2": {"0.5 eV": 49, "0.75 eV": 36, "1 eV": 29, "1.25 eV": 26, "1.5 eV": 19, "2 eV": 12, "3 eV": 8.6, "5 eV": 8.4}, "plasmonic_quality_−ε1/ε2_at_633_nm": 0.03, "colour_CIELAB": {"L*": 71, "a*": 1, "b*": 5, "C*": 6}, "sunlight_absorbed_by_an_opaque_piece_percent": 50, "daylight_through_a_10_nm_film_percent": 37, "width_of_hyperbolic_range_eV": 0.0, "absorption_of_a_small_sphere_in_water_um2_per_um3": {"400 to 700 nm": 21, "700 to 1350 nm": 6.7}, "mean_interband_ε2_from_800_to_2500_nm": 30}, "structure": {"cell": {"a": 8.131, "c": 14.049}, "sites": [["Y", "4c", 0, 0, 0], ["Y", "16l", 0.1603, 0.6603, 0.1475], ["In", "4a", 0, 0, 0.25], ["Sn", "8h", 0.3586, 0.8586, 0]], "relaxed_in": "r²SCAN", "starting_structure": "a guess, made by putting other elements into a known structure and scaling its cell"}, "ground_state": {"method": "r²SCAN", "program": "dft", "energy_above_hull_meV_per_atom": 62, "magnetic_order": "none"}, "notes_on_the_results": {"notes": ["The free electrons' plasma energy is 1.64 eV (1.7 across c and 1.5 along c). The mean ε₁ first rises through zero at 0.24 eV, but with an ε₂ of 88 that is too damped to count as a plasmon. The lowest zero that is sharp, or has little loss, is the plasmon at 13.15 eV.", "The mean ε₂ of the transitions between bands is already over 1 at 0.3 eV, the lowest energy that is looked at, so no onset is given. A clear window, in which it stays under 1 just above the plasmon, is looked for only where the plasmon lies under 5 eV.", "At 633 nm, by axis, ε is −2.0 + 9.7i across c and 3.0 + 16i along c.", "The absorption of a small sphere of it in water has no strong, clear peak between 0.5 and 5 eV, but rises to 55 μm² per μm³ by 5 eV. The sphere's plasmon needs ε₁ near −3.5 and a small ε₂.", "From 2.18 eV to 3.14 eV, ε₁ is negative for one polarisation and positive for another, and that is the widest of several such stretches. But to count as hyperbolic it has to be larger in size than ε₂ in both, and no such range is 0.05 eV wide. Within that stretch it comes nearest at 2.64 eV, where ε is 2.8 + 8.0i across c and −2.4 + 11i along c."]}, "run_times": {"this_property": ["r²SCAN single point with independent-particle optics (16 atoms, 147 k-points, 273 bands, k·p interpolation between the k-points): 3.6 min on 4 vCPUs (Intel Xeon)."]}}